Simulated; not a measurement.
{"formula": "CsAmCl3", "space_group": "P4/mbm", "property": "relaxed structure and formation energy", "method": {"name": "r²SCAN+rVV10", "program": "dft", "known_error": "On compounds of Pa to Cm in our tests, with or without rVV10, it missed over 50 measured formation enthalpies by 0.07 to 0.08 eV per atom and 147 volumes by 2.2% on average."}, "notes": ["DFT took every step of the relaxation. No distortion of lower symmetry was looked for, except any that an order of spins or orbitals brings, so the crystal may be unstable against one.", "The values with spin–orbit coupling rest on a further run, with no atom moved and the spins started along c. All the others leave it out. With Pa to Cm we haven't tested the coupling's effect on the formation energy against measurement, and it can differ much between functionals and between programs.", "The hull is built from a list of measured and predicted phases of these elements, in the same method. Most of those were relaxed by a learned potential and then loosely by DFT, which in a few left the potential's cell as it was.", "In our tests the cohesive energies of Th to Cm missed by up to 1 eV per atom.", "The density takes Am's mass number as 243.", "A label such as Cl1 counts that element's sites, in the structure's order.", "The formation energy is relative to bcc Cs, double hcp Am (antiferromagnetic in r²SCAN+rVV10, unlike the real metal) and Cl₂ molecules.", "Nearly all the compounds of Am from which the hull is built are copies of like elements' compounds, so a missing competing phase is likelier than usual.", "In our tests against measurement, r²SCAN bound trivalent americium too weakly, by about 0.8 eV for each Am atom, and tetravalent by 0.4. So it can make americium divalent where it really isn't.", "Americium has no stable isotope, so this crystal is radioactive.", "Its two gaps alone don't show whether spin–orbit coupling has inverted the bands.", "With spin–orbit coupling a gap in r²SCAN+rVV10 is usually too narrow, unless the bands are inverted, so it needn't be nearer the real one than the gap without.", "r²SCAN+rVV10 can choose the wrong magnetic order, or give one to a crystal that really has none."], "values": {"formation_energy_eV_per_atom": -2.466, "energy_above_hull_meV_per_atom": 24, "cohesive_energy_eV_per_atom": 3.93, "band_gap_eV": 0.93, "gap_is_direct": true, "least_direct_gap_eV": 0.93, "density_g_per_cm3": 4.71, "volume_Å3_per_atom": 34.02, "magnetic_order": "ferromagnetic", "kind_of_order_is_decided_in_this_method": true, "net_moment_μB_per_formula_unit": 7.0, "formation_energy_with_spin_orbit_eV_per_atom": -2.42, "band_gap_with_spin_orbit_eV": 0.28, "dimensions_of_bonding": 3, "is_polar": false, "nearest_neighbours_Å": {"Am–Cl": 2.82, "Cs–Cl": 3.51}, "neighbours": {"Cs": "8 Cl (4 at 3.51 and 4 at 3.87 Å) [distorted CsCl₈ cube; 4 more Cl at 4.45 Å]", "Am": "6 Cl (4 at 2.82 and 2 at 2.84 Å) [AmCl₆ octahedron]", "Cl1": "2 Am at 2.84 Å (180° apart) and 4 Cs at 3.87 Å", "Cl2": "2 Am at 2.82 Å (152° apart) and 2 Cs at 3.51 Å"}, "lowest_mixture_of_other_formulas": [{"formula": "AmCl2", "space_group": "Pnma", "share_of_atoms": 0.6, "formation_energy_eV_per_atom": -2.59, "structure_is_by_analogy": true}, {"formula": "CsCl", "space_group": "Pm-3m", "share_of_atoms": 0.4, "formation_energy_eV_per_atom": -2.341, "structure_is_from": "the Materials Project"}], "energy_above_that_mixture_meV_per_atom": 24}, "structure": {"cell": {"a": 7.732, "c": 5.69}, "sites": [["Cs", "2c", 0, 0.5, 0.5], ["Am", "2a", 0, 0, 0], ["Cl", "2b", 0, 0, 0.5], ["Cl", "4g", 0.1873, 0.6873, 0]], "relaxed_in": "r²SCAN+rVV10", "before_relaxation": {"source": "a calculated one, made by putting other elements into a structure from the Materials Project or the Crystallography Open Database, with its cell estimated from like compounds, by learned potentials and a fit to DFT's volumes", "space_group": "P4/mbm", "cell": {"a": 7.841, "c": 5.716}, "sites": [["Cs", "2c", 0, 0.5, 0.5], ["Am", "2a", 0, 0, 0], ["Cl", "2b", 0, 0, 0.5], ["Cl", "4g", 0.1905, 0.6905, 0]]}}, "notes_on_the_results": {"notes": ["Through its 6 Cl, Am shares corners with 6 Am (Am–Cl–Am 152 to 180°). That count leaves out Cs.", "Another structure of this formula, one built by analogy with a form of CsEuCl₃, in space group Pnma, lies 1 meV per atom below the crystal, which counts as a tie, and has nearly the same volume.", "The relaxed crystal is itself among the listed phases, one built by analogy with a form of CsSrCl₃.", "The band gap is direct, at Γ. Both edges of the gap belong to the majority spin. r²SCAN puts the filled 5f levels of americium too high and the empty ones too low, so the real gap may be much wider than r²SCAN's, as it was by 1.5 to 2 eV in our tests of three dioxides."]}, "run_times": {"relaxation_and_ground_state": ["r²SCAN+rVV10 single point, 6 runs (10 atoms, spin-polarised): from 21 s (54 k-points, light settings) to 93 s (128 k-points) on 4 vCPUs, summing to 4.5 min.", "r²SCAN+rVV10 single point, 7 runs (spin-polarised): from 7 s (20 atoms, 36 k-points, light settings) to 32 s (20 atoms, 64 k-points) on 16 vCPUs, summing to 2.5 min.", "r²SCAN+rVV10 relaxation (10 atoms, 48 k-points, spin-polarised, 8 steps): 41 s on 16 vCPUs (AMD EPYC).", "r²SCAN+rVV10 single point with band energies, 2 runs (10 atoms, 128 k-points, spin-polarised): 25 s (bands at 8 k-points) and 48 s (bands at 57 k-points) on 16 vCPUs (Intel Xeon).", "r²SCAN+rVV10 single point with band energies (10 atoms, 48 k-points, bands at 13 k-points, spin-polarised): 72 s on 4 vCPUs (Intel Xeon).", "r²SCAN+rVV10+SOC single point with band energies, 2 runs (10 atoms, 48 k-points): 1.9 min (bands at 13 k-points) and 5.6 min (with a search for the band edges over many further k-points) on 16 vCPUs (Intel Xeon).", "Together these used 3.5 vCPU-hours."]}}